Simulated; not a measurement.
{"formula": "CoGe2F6", "space_group": "C2/c", "property": "electric field gradients and quadrupole couplings", "method": {"name": "r²SCAN+U (U = 2.3 eV on Co)", "program": "dft", "known_error": "In our tests on 74 crystals, none a known magnet or with a U, 83 quadrupole couplings lay typically 10% from the measured ones, but small ones can be far off, and in four salts with nearly degenerate d orbitals Fe's Mössbauer splittings were mostly 1.6 to 3 times too large."}, "notes": ["The gradients are for atoms at rest. Vzz is the tensor's principal value of largest size. A coupling is the size of eQVzz/h, for the isotope's tabulated quadrupole moment Q (Stone, IAEA, INDC(NDS)-0833, 2021). A site's number counts its element's sites in the structure's order.", "The gradients are those of the magnetic state, whose order, uneven filling of the orbitals or slight distortion can give a site a gradient or an asymmetry that the structure's symmetry forbids. Where it makes a site's atoms differ, the largest is given. An NQR line leaves out the hyperfine field of that order, which would split it.", "The remaining notes are on the crystal's structure and ground state.", "In our tests on five chlorides and bromides, the gap in r²SCAN with a U was up to 1.5 eV too narrow. We have tested no fluoride, whose gap may be several eV too narrow.", "r²SCAN+U can choose the wrong magnetic order, or give one to a crystal that really has none."], "caution": "The crystal's structure or ground state is in some doubt; see the notes after the results.", "values": {"sites": {"Co": {"Vzz_1e21_V_per_m2": 8.93, "asymmetry": 0.17, "Vzz_axis": "at 63° to its shortest bond (to F)", "isotope": "59Co", "quadrupole_coupling_size_MHz": 90.7, "highest_NQR_line_MHz": 19.4}, "Ge": {"Vzz_1e21_V_per_m2": -18.7, "asymmetry": 0.64, "isotope": "73Ge", "quadrupole_coupling_size_MHz": 88.6, "highest_NQR_line_MHz": 14.3}, "F1": {"Vzz_1e21_V_per_m2": 9.54, "asymmetry": 0.42}, "F2": {"Vzz_1e21_V_per_m2": -7.59, "asymmetry": 0.45}, "F3": {"Vzz_1e21_V_per_m2": 11.3, "asymmetry": 0.28}}}, "structure": {"cell": {"a": 9.169, "b": 11.004, "c": 5.476, "beta": 105.49}, "sites": [["Co", "4e", 0, 0.0704, 0.25], ["Ge", "8f", 0.1526, 0.3711, 0.141], ["F", "8f", 0.1074, 0.3701, 0.4518], ["F", "8f", 0.1188, 0.0658, 0.6206], ["F", "8f", 0.1381, 0.2007, 0.1487]], "relaxed_in": "r²SCAN+U (U = 2.3 eV on Co)", "starting_structure": "a calculated one from the Alexandria database"}, "ground_state": {"method": "r²SCAN+U", "program": "dft", "energy_above_hull_meV_per_atom": 113, "magnetic_order": "ferromagnetic", "kind_of_order_is_decided_in_this_method": false}, "notes_on_the_results": {"notes": ["By Löwdin's projections, Co's d orbitals hold 7.17 electrons, and dxy + dx²−y² − (dxz + dyz)/2 − dz² is +0.28, with z along the axis of Vzz. These counts move charge from anions to cations, so they compare only between sites with like neighbours, and to about 0.03 electron. A positive imbalance makes Vzz more positive, but uneven p orbitals, which aren't counted, often outweigh it.", "The remaining notes are on the crystal's structure and ground state.", "The magnetic order is undecided, since the lowest states are too close to rank with confidence.", "The electrons with a U may settle in several states, and this is the lowest that a search found in this cell."]}, "run_times": {"this_property": ["r²SCAN+U single point with electric field gradients (18 atoms, 160 k-points, spin-polarised): 34 s on 16 vCPUs (AMD EPYC).", "r²SCAN+U single point (18 atoms, 160 k-points, spin-polarised): 43 s on 16 vCPUs (AMD EPYC).", "Together these used 21 vCPU-minutes."]}}